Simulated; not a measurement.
{"formula": "Ti6Rh2Al", "space_group": "C2/m", "property": "plasma frequency and Fermi velocity", "method": {"name": "r²SCAN", "program": "The DFT code and BoltzTraP2 26.3.1", "known_error": "In our tests on 28 metals, its plasma frequencies missed the measured ones by 13% in the median and were mostly too high, most of all in the magnets Fe and FeSn, at 1.7 and 2.6 times the measured."}, "notes": ["BoltzTraP2 interpolated the bands from 1101 irreducible k-points. The sums over the Fermi surface are at 300 K, without spin–orbit coupling. The plasma frequency is Drude's, unscreened. All electrons are taken to have one mean free path λ, which isn't calculated. Correlations that make electrons heavier are left out.", "These are the figures of the magnetic order that is given, and can change much with that order.", "The remaining notes are on the crystal's structure and ground state.", "r²SCAN can give a metal moments that are too large, or that the real one lacks, and can choose the wrong order."], "caution": "The crystal's structure or ground state is in some doubt; see the notes after the results.", "structure": {"cell": {"a": 9.961, "b": 3.161, "c": 9.493, "beta": 109.07}, "sites": [["Ti", "4i", 0.0108, 0, 0.3213], ["Ti", "4i", 0.3213, 0, 0.1123], ["Ti", "4i", 0.3306, 0, 0.4346], ["Rh", "4i", 0.3328, 0, 0.779], ["Al", "2a", 0, 0, 0]], "relaxed_in": "r²SCAN", "starting_structure": "a calculated one from the Alexandria database"}, "values": {"plasma_frequency_eV": 3.19, "rms_fermi_velocity_1e5_m_per_s": 2.53, "resistivity_times_mean_free_path_1e-16_ohm_m2": 13.1, "lowest_plasma_frequency_eV": 2.35, "highest_plasma_frequency_eV": 4.12, "resistivity_times_mean_free_path_along_best_axis_1e-16_ohm_m2": 7.93, "resistivity_times_mean_free_path_along_worst_axis_1e-16_ohm_m2": 23.3, "spin_polarisation_of_current_percent": -3}, "ground_state": {"method": "r²SCAN", "program": "dft", "energy_above_hull_meV_per_atom": 86, "magnetic_order": "ferromagnetic", "kind_of_order_is_decided_in_this_method": false}, "notes_on_the_results": {"notes": ["The plasma frequency is 4.12 eV along b, 2.81 along [101] and 2.35 at 2° from [10−1], with a root mean square of 3.19.", "The resistivity times λ is 7.93 × 10⁻¹⁶ Ω m² along b, 16.7 at 9° from [101] and 23.3 at 6° from [10−1], with a harmonic mean of 13.1.", "The mean plasma frequency is 2.21 eV for the majority spin and 2.29 eV for the minority spin, which add in squares. In these sums the two spins have 0.47 and 0.49 states per eV and atom, with root-mean-square velocities of 2.50 and 2.55 × 10⁵ m/s. With one relaxation time, the current's spin polarisation is 3%, in favour of the minority spin.", "The remaining notes are on the crystal's structure and ground state.", "The magnetic order is undecided, since the lowest states are too close to rank with confidence."]}, "run_times": {"this_property": ["r²SCAN single point with band energies, 6 runs (9 atoms, 960 k-points, spin-polarised): from 25 s (bands at 551 k-points) to 51 s (bands at 550 k-points) on 16 vCPUs, summing to 3.7 min.", "BoltzTraP2, band interpolation and Boltzmann transport, 3 runs (9 atoms): from 9 s (17 bands, 148 irreducible k-points) to 16 s (18 bands, 1,101 irreducible k-points) on 4 vCPUs (AMD EPYC), summing to 35 s.", "Together these used 62 vCPU-minutes."]}}